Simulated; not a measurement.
{"reaction": "[Zr(OH)₂(H₂O)₆]²⁺ + C₁₀H₁₆N₂O₈ ⇌ [Zr(C₁₀H₁₄N₂O₈)(H₂O)₂]²⁺ + 6 H₂O", "what": "Exchange of hydroxide, oxide or water for C₁₀H₁₆N₂O₈, to give Zr(IV) with 1 × ethylenediaminetetraacetate, at a net charge of +2", "ligand": {"name": "ethylenediaminetetraacetate", "as_a_neutral_molecule": "C₁₀H₁₆N₂O₈", "SMILES_without_its_movable_protons,_and_with_its_donors_numbered": "[O-:3]C(=[O:7])C[N:1](CC([O-:4])=[O:8])CC[N:2](CC([O-:5])=[O:9])CC([O-:6])=[O:10]"}, "about": "An equilibrium in water at 25 °C and infinite dilution, of the sort that decides what wet etches, cleans and polishes dissolve and keep in solution. A complex here has one central atom, and is given in its lowest form found, with whatever number of bound waters that has. Ions and ligands are crossed to fill series, so many of these species would really precipitate, polymerise or react further, or form too slowly to be seen, and none of that is considered.", "series": ["Exchange of hydroxide, oxide or water for C₁₀H₁₆N₂O₈, to give M(IV) with 1 × ethylenediaminetetraacetate, at a net charge of +2", "Exchange of hydroxide, oxide or water for L, with a charge of 0, to give Zr(IV) with 1 × L, at a net charge of +2", "Exchange of hydroxide, oxide or water for C₁₀H₁₆N₂O₈, to give Zr(IV) with n × ethylenediaminetetraacetate, at a net charge of +2", "Exchange of hydroxide, oxide or water for C₁₀H₁₆N₂O₈, to give Zr(IV) with 1 × ethylenediaminetetraacetate, at a net charge of q"], "method": {"solvent": "There are two models of the water, both inside a continuum. The fuller one gives each solute 12 explicit outer waters, beyond any that are bound to its centre. The other has no outer waters. The continuum has no hydrogen bonds, and hydrates small or highly charged ions too weakly, so without outer waters a reaction that neutralises charge is often too favourable by many powers of ten.", "structures": "The learned potential OrbMol-v2, with a cheap continuum and corrections from DFT, searched the number of bound waters, the donors, the protons' places, the shape and the conformation. The lowest forms were then relaxed in B3LYP-D4 by PySCF, in C-PCM water with SMD's radii, with def2-SVP on H to F, def2-TZVP on heavier atoms (less the main groups' f functions), and diffuse functions on N, chalcogens and halogens. They were ranked by their free energy in ωB97M-V, the main method, less 8 kJ/mol for each bound water, which is our estimate of its gain from outer waters. The lowest was given outer waters, as were any close second and any likely form with one or two more bound waters, which may last only among outer ones. The lowest of those was then taken, by that method and the potential's vibrations, or by DFT's own where those were in doubt. It's used in every method. The model with no outer waters uses the form from which that cluster was begun, which needn't be its own lowest. Except under its clusters, a species is described below as it is with no outer waters.", "outer_waters": "The learned potential searched about 250 arrangements of the outer waters on that form, and B3LYP-D4 relaxed the whole of the likeliest cluster in which the solute keeps its protons and ligands. Its vibrations are from one-sided differences of DFT's forces, less the potential's estimate of their anharmonic error. A solute X has the chemical potential of X(H₂O)₁₂, less that of (H₂O)₁₂ at a twelfth of the liquid's concentration. One minimum so stands for the liquid's many arrangements. Bound waters may come off as it relaxes, which leaves more than 12 outer ones, and those further ones are subtracted at water's own chemical potential. The solute's conformation isn't searched again among the waters, so it may keep an inner hydrogen bond that they would really open. A free ligand, or an ion with only water's ligands, usually has the mean of two or three independent searches. Any CCSD(T) value with outer waters is ωB97M-V's, plus what CCSD(T) changes in the reaction without them, in which each proton is for this counted as H₃O⁺ less H₂O. There is none if a species has another form among the waters.", "free_energies": "All methods share the terms for nuclear motion: a rigid rotor with B3LYP-D4's unscaled harmonic vibrations, from differences of its forces, with Grimme's free-rotor entropy for modes under about 100 cm⁻¹. Small imaginary wavenumbers, which waters' nearly free turns often give, count as real. The terms include the spin's multiplicity and the symmetry number, which for a complex and its clusters is that of its donors on the nearest ideal polyhedron, halved if it's chiral and its ligand isn't. A linear complex has the whole molecule's, if that is larger. Other forms, conformers and orbital degeneracy aren't counted. Solutes are at 1 mol/L, and water is the pure liquid.", "stand_ins": "So it searched again, with a closed-shell element standing in for the centre, for the outer waters of [Zr(OH)₂(H₂O)₆]²⁺, and for the outer waters of [Zr(C₁₀H₁₄N₂O₈)(H₂O)₂]²⁺. DFT relaxed both results with the real element, and the second was taken if it was clearly lower or a new form.", "open_forms": "Where one of the free ligand's lowest forms was closed by a hydrogen bond from an acidic OH, its open conformers were searched too, and the lowest was also given outer waters, unless it lay far higher.", "energies": "Final energies are single points by PySCF, in the def2-TZVPD basis with density fitting, in SMD's continuum of water at 25 °C, with SMD18's radii for Br and I and at least 2 Å for each metal. Elements past Kr have def2's scalar-relativistic core potentials, and there is no other relativity, no spin–orbit coupling and no counterpoise correction. The second continuum is C-PCM, with 1.2 times the van der Waals radii (1.32 Å for H, and at least 2.4 Å for metals) and no surface tensions. The values in a vacuum are on the same structures. There most ions with two or more negative charges don't bind their last electrons, which only the basis holds in. ", "water": "With outer waters, a water molecule's chemical potential is the step from (H₂O)₁₂ to (H₂O)₁₃, by the means of about 16 searches of each. Without them, it's that of one molecule in the continuum, at 55.34 mol/L.", "properties": "Charges, spins and Wiberg's bond orders are of ωB97M-V's orbitals in SMD, in intrinsic atomic orbitals that are built on the free atoms' Hartree–Fock orbitals. The frontier levels are that calculation's too, where the lowest empty one is often a diffuse state, and the dipole is about the centre of mass.", "tests": "Of 464 species that were searched again with twice the starts, 13 came out over 14 kJ/mol lower with outer waters, which is 2.5 powers of ten in a constant, and 13 as much higher. The largest fall was 25 kJ/mol. Of 925 searches of outer waters on ions that had several, 1 ended over 25 kJ/mol above their middle one, or the lower of two. Such a stray is left out, but wouldn't be noticed in a complex with a ligand, which nearly always has only one. In 189 reactions with no outer waters, ωB97M-V/def2-QZVPPD was 2.9 kJ/mol from the main method on average (4.2% of their free energies' mean size). In 189 reactions with no outer waters, ωB97M-V by Psi4 was 0.9 kJ/mol from the main method on average (1.3% of their free energies' mean size).", "runs": "The runs below include those on rival forms, whose warnings needn't apply to the forms that are used."}, "doubts": ["Some of these results are doubtful; see the notes after them."], "results": [{"model": "with 12 outer waters", "equation": "[Zr(OH)₂(H₂O)₆]²⁺ + C₁₀H₁₆N₂O₈ ⇌ [Zr(C₁₀H₁₄N₂O₈)(H₂O)₂]²⁺ + 6 H₂O", "known_error": "We found too few measured constants of this sort to check it. As a rough guide, this is the check of our binding constants. Against 553 binding constants that were measured, or follow from measured constants, ωB97M-V's values with 12 outer waters were 2.5 powers of ten off on average (50% of their mean size), with a mean error of +1.8.", "scatter": "Independent searches of one solute's outer waters scatter by about 6 kJ/mol, which here is a standard deviation of about 1.4 in the value.", "log₁₀ K of exchange": {"ωB97M-V": 14.4, "PBE0-D3(BJ)": 20.5, "r²SCAN-D4": 14.4}, "agreement": "The 3 methods agree in sign, and span 6.1, or 42% of ωB97M-V's value. They share the structures and the model of the water, whose errors aren't in that spread."}, {"model": "with no outer waters", "equation": "[Zr(OH)₂(H₂O)₆]²⁺ + C₁₀H₁₆N₂O₈ ⇌ [Zr(C₁₀H₁₄N₂O₈)(H₂O)₂]²⁺ + 6 H₂O", "known_error": "We found too few measured constants of this sort to check it. As a rough guide, this is the check of our binding constants. Against 553 binding constants that were measured, or follow from measured constants, ωB97M-V's values with no outer waters were 9.3 powers of ten off on average (185% of their mean size), with a mean error of +9.3.", "log₁₀ K of exchange": {"ωB97M-V": 21.7, "PBE0-D3(BJ)": 22.7, "r²SCAN-D4": 17.4, "LC-ωPBE-D3(BJ)": 25.2}, "agreement": "The 4 methods agree in sign, and span 7.8, or 36% of ωB97M-V's value. They share the structures and the model of the water, whose errors aren't in that spread.", "in_another_continuum": {"ωB97M-V in C-PCM": 24.6}}], "free_energy's_parts_kJ_per_mol": {"ωB97M-V energy in a vacuum": -171.6, "ωB97M-V SMD solvation": 175.1, "B3LYP-D4 nuclear motion, with spin and symmetry": -127.4, "total with no outer waters": -123.9, "ωB97M-V change to the model with outer waters": 42.0, "total with 12 outer waters": -82.0}, "species": [{"species": "[Zr(OH)₂(H₂O)₆]²⁺", "spin": "singlet", "coordination_number": 8, "shape": "dodecahedral", "bonds_to_the_centre": [{"donor": "OH", "B3LYP-D4_lengths_Å": [1.996, 2.001], "ωB97M-V_bond_orders": [0.89, 0.87]}, {"donor": "H₂O", "B3LYP-D4_lengths_Å": [2.3, 2.323, 2.332, 2.338, 2.381, 2.392], "ωB97M-V_bond_orders": [0.33, 0.32, 0.32, 0.32, 0.28, 0.27]}], "ωB97M-V_charges_e": {"Zr": 1.77, "H₂O, on average": 0.18, "OH, on average": -0.44}, "most_positive_proton": {"on": "O", "ωB97M-V_charge_e": 0.444, "B3LYP-D4_bond_length_Å": 0.972}, "ωB97M-V_levels_eV": {"highest filled": -11.054, "lowest empty": 0.344}, "ωB97M-V_dipole_D": 14.17, "ωB97M-V_SMD_solvation_energy_kJ_per_mol": -979.8, "B3LYP-D4_zero_point_energy_kJ_per_mol": 458.8, "symmetry_number": 1.0, "searched": {"relaxations by the learned potential": 264, "constitutions ranked by DFT": 17, "forms that DFT began to relax": 6}, "other_forms": [{"form": "[Zr(OH)₂(H₂O)₅]²⁺", "spin": "singlet", "shape": "pentagonal bipyramidal", "donors": {"H₂O": 5, "OH": 2}, "free_energy_above_it_with_no_outer_waters_kJ_per_mol": {"ωB97M-V": -6.2, "PBE0-D3(BJ)": -12.3, "r²SCAN-D4": -5.9, "LC-ωPBE-D3(BJ)": -12.0}}, {"form": "[Zr(OH)₂(H₂O)₄]²⁺", "spin": "singlet", "shape": "octahedral", "donors": {"H₂O": 4, "OH": 2}, "free_energy_above_it_with_no_outer_waters_kJ_per_mol": {"ωB97M-V": -8.0, "PBE0-D3(BJ)": -19.2, "r²SCAN-D4": -4.3, "LC-ωPBE-D3(BJ)": -20.5}}], "forms_compared_with_outer_waters": {"about": "Each is from its own search, and as DFT left it. Their free energies are by ωB97M-V and the learned potential's vibrations, and are unsure by about 10 kJ/mol. ", "forms": [{"form": "[Zr(OH)₂(H₂O)₆]²⁺", "spin": "singlet", "shape": "dodecahedral", "donors": {"H₂O": 6, "OH": 2}, "free_energy_kJ_per_mol": 0}, {"form": "[Zr(OH)₂(H₂O)₅]²⁺", "spin": "singlet", "shape": "capped trigonal prismatic", "donors": {"H₂O": 5, "OH": 2}, "free_energy_kJ_per_mol": 5}]}, "its_clusters_with_outer_waters": [{"hydrogen_bonds_given_to_the_outer_waters": 10, "hydrogen_bonds_taken_from_them": 3, "ωB97M-V_charge_on_them_e": 0.53, "B3LYP-D4_bonds_to_the_centre_Å": {"OH": [2.053, 2.084], "H₂O": [2.242, 2.257, 2.299, 2.326, 2.329, 2.366]}, "ωB97M-V_chemical_potential_less_that_with_no_outer_waters_kJ_per_mol": -45.2}, {"hydrogen_bonds_given_to_the_outer_waters": 12, "hydrogen_bonds_taken_from_them": 3, "ωB97M-V_charge_on_them_e": 0.61, "B3LYP-D4_bonds_to_the_centre_Å": {"OH": [2.061, 2.082], "H₂O": [2.25, 2.255, 2.301, 2.322, 2.337, 2.343]}, "ωB97M-V_chemical_potential_less_that_with_no_outer_waters_kJ_per_mol": -49.7}]}, {"species": "C₁₀H₁₆N₂O₈", "spin": "singlet", "the_ligands'_movable_protons_are_on": {"carboxyl O": 2, "amine N": 2}, "most_positive_proton": {"on": "O", "ωB97M-V_charge_e": 0.439, "B3LYP-D4_bond_length_Å": 0.977}, "ωB97M-V_most_negative_donor's_charge_e": -0.73, "ωB97M-V_levels_eV": {"highest filled": -10.02, "lowest empty": 0.811}, "ωB97M-V_dipole_D": 15.64, "ωB97M-V_SMD_solvation_energy_kJ_per_mol": -289.6, "B3LYP-D4_zero_point_energy_kJ_per_mol": 751.2, "symmetry_number": 1, "searched": {"relaxations by the learned potential": 1056, "constitutions ranked by DFT": 9, "forms that DFT began to relax": 18}, "other_forms": [{"form": "C₁₀H₁₆N₂O₈", "spin": "singlet", "the_ligands'_movable_protons_are_on": {"carboxyl O": 2, "amine N": 2}, "conformation": "closed by a hydrogen bond from an acidic OH to another of its oxygens", "free_energy_above_it_with_no_outer_waters_kJ_per_mol": {"ωB97M-V": 3.5, "PBE0-D3(BJ)": -7.3, "r²SCAN-D4": -4.8, "LC-ωPBE-D3(BJ)": -1.3}}], "forms_compared_with_outer_waters": {"about": "Each is from its own search, and as DFT left it. Their free energies are by ωB97M-V and the learned potential's vibrations, and are unsure by about 10 kJ/mol. ", "forms": [{"form": "C₁₀H₁₆N₂O₈", "spin": "singlet", "the_ligands'_movable_protons_are_on": {"carboxyl O": 2, "amine N": 2}, "free_energy_kJ_per_mol": 0}, {"form": "C₁₀H₁₆N₂O₈", "spin": "singlet", "the_ligands'_movable_protons_are_on": {"carboxyl O": 2, "amine N": 2}, "conformation": "closed by a hydrogen bond from an acidic OH to another of its oxygens", "free_energy_kJ_per_mol": 19}]}, "its_clusters_with_outer_waters": [{"hydrogen_bonds_given_to_the_outer_waters": 2, "hydrogen_bonds_taken_from_them": 9, "ωB97M-V_charge_on_them_e": -0.26, "ωB97M-V_chemical_potential_less_that_with_no_outer_waters_kJ_per_mol": -24.2}, {"hydrogen_bonds_given_to_the_outer_waters": 2, "hydrogen_bonds_taken_from_them": 7, "ωB97M-V_charge_on_them_e": -0.16, "ωB97M-V_chemical_potential_less_that_with_no_outer_waters_kJ_per_mol": -21.1}, {"hydrogen_bonds_given_to_the_outer_waters": 2, "hydrogen_bonds_taken_from_them": 6, "ωB97M-V_charge_on_them_e": -0.12, "ωB97M-V_chemical_potential_less_that_with_no_outer_waters_kJ_per_mol": -29.5}]}, {"species": "[Zr(C₁₀H₁₄N₂O₈)(H₂O)₂]²⁺", "spin": "singlet", "coordination_number": 8, "shape": "dodecahedral", "bonds_to_the_centre": [{"donor": "carboxyl O of C₁₀H₁₄N₂O₈", "B3LYP-D4_lengths_Å": [2.074, 2.083, 2.216, 2.25], "ωB97M-V_bond_orders": [0.62, 0.63, 0.4, 0.37]}, {"donor": "amine N of C₁₀H₁₄N₂O₈", "B3LYP-D4_lengths_Å": [2.471, 2.486], "ωB97M-V_bond_orders": [0.35, 0.34]}, {"donor": "H₂O", "B3LYP-D4_lengths_Å": [2.262, 2.296], "ωB97M-V_bond_orders": [0.38, 0.34]}], "ωB97M-V_charges_e": {"Zr": 1.74, "C₁₀H₁₄N₂O₈": -0.18, "H₂O, on average": 0.22}, "the_ligands'_movable_protons_are_on": {"carboxyl O": 2}, "most_positive_proton": {"on": "O", "ωB97M-V_charge_e": 0.455, "B3LYP-D4_bond_length_Å": 0.98}, "ωB97M-V_levels_eV": {"highest filled": -10.739, "lowest empty": 0.152}, "ωB97M-V_dipole_D": 20.97, "ωB97M-V_SMD_solvation_energy_kJ_per_mol": -909.5, "B3LYP-D4_zero_point_energy_kJ_per_mol": 824.7, "symmetry_number": 1.0, "searched": {"relaxations by the learned potential": 396, "constitutions ranked by DFT": 32, "forms that DFT began to relax": 9}, "B3LYP-D4_harmonic_wavenumbers_cm⁻¹": "36 54 64 73 81 93 100 118 123 132 153 165 170 184 204 205 207 223 229 250 263 276 286 304 308 316 332 367 378 380 387 402 411 440 460 469 509 514 527 537 565 598 608 610 630 651 662 669 700 710 725 741 846 877 934 937 947 950 974 979 983 1003 1013 1042 1078 1104 1117 1121 1183 1215 1216 1235 1262 1274 1280 1294 1313 1314 1323 1339 1346 1359 1371 1385 1400 1413 1426 1437 1447 1477 1481 1512 1521 1550 1580 1659 1670 1710 1722 3066 3073 3075 3076 3079 3080 3125 3131 3135 3138 3141 3156 3648 3652 3729 3729 3805 3814", "B3LYP-D4_atoms_Å": "Zr 0.000 0.000 0.000; O -1.059 0.271 1.928; C -0.661 -0.212 3.000; O -1.219 0.050 4.138; C 0.540 -1.100 3.029; N 0.840 -1.617 1.670; C 2.307 -1.679 1.475; C 2.839 -0.303 1.101; O 1.936 0.496 0.588; O 4.016 -0.002 1.232; C 0.198 -2.947 1.458; C -1.292 -2.800 1.239; N -1.587 -1.912 0.072; C -1.384 -2.646 -1.209; C 0.048 -2.549 -1.699; O 0.523 -3.351 -2.489; O 0.695 -1.510 -1.240; C -2.973 -1.405 0.143; C -3.052 -0.095 -0.581; O -2.030 0.581 -0.775; O -4.233 0.292 -0.951; H 0.410 -1.912 3.761; H 1.367 -0.468 3.392; H 2.527 -2.344 0.628; H 2.823 -2.073 2.362; H 0.685 -3.427 0.602; H 0.376 -3.593 2.332; H -1.740 -3.791 1.074; H -1.782 -2.376 2.124; H -1.697 -3.696 -1.115; H -1.999 -2.185 -1.997; H -3.709 -2.122 -0.250; H -3.243 -1.191 1.189; O 0.512 0.986 -1.970; O -0.127 2.275 0.282; H -1.962 0.682 4.040; H -4.209 1.179 -1.366; H 1.131 0.538 -2.569; H 0.722 1.935 -1.984; H -0.991 2.661 0.508; H 0.519 2.668 0.894", "its_clusters_with_outer_waters": [{"hydrogen_bonds_given_to_the_outer_waters": 6, "hydrogen_bonds_taken_from_them": 2, "ωB97M-V_charge_on_them_e": 0.63, "B3LYP-D4_bonds_to_the_centre_Å": {"carboxyl O of C₁₀H₁₄N₂O₈": [2.099, 2.103, 2.194, 2.213], "amine N of C₁₀H₁₄N₂O₈": [2.498, 2.501], "H₂O": [2.197, 2.273]}, "ωB97M-V_chemical_potential_less_that_with_no_outer_waters_kJ_per_mol": -84.6}], "the_first_cluster's_B3LYP-D4_atoms_Å": "Zr 0.000 0.000 0.000; O -1.102 0.408 1.853; C -0.805 -0.037 2.987; O -1.429 0.294 4.048; C 0.369 -0.960 3.114; N 0.700 -1.577 1.807; C 2.165 -1.721 1.679; C 2.770 -0.389 1.260; O 1.936 0.430 0.700; O 3.966 -0.135 1.408; C -0.010 -2.875 1.642; C -1.485 -2.657 1.368; N -1.708 -1.820 0.153; C -1.530 -2.630 -1.080; C -0.079 -2.670 -1.523; O 0.346 -3.543 -2.273; O 0.639 -1.680 -1.084; C -3.052 -1.206 0.170; C -3.025 0.072 -0.622; O -1.922 0.572 -0.936; O -4.140 0.627 -0.914; H 0.192 -1.717 3.893; H 1.201 -0.327 3.458; H 2.388 -2.438 0.875; H 2.631 -2.091 2.604; H 0.472 -3.429 0.829; H 0.101 -3.484 2.554; H -1.982 -3.632 1.247; H -1.971 -2.163 2.219; H -1.926 -3.648 -0.947; H -2.083 -2.164 -1.910; H -3.834 -1.882 -0.208; H -3.325 -0.929 1.200; O 0.756 0.805 -1.899; O -0.150 2.261 0.177; H -2.192 1.049 3.872; H -3.993 1.581 -1.367; H 0.972 0.205 -2.676; H 1.394 1.570 -1.890; H -0.421 2.752 -0.649; H 0.616 2.755 0.586; O 2.492 2.850 -1.828; H 1.996 3.611 -1.487; H 3.181 2.670 -1.143; O -3.787 2.863 -1.974; H -4.281 3.564 -1.519; H -2.831 3.137 -1.941; O 1.208 -0.727 -3.988; H 1.454 -1.625 -3.721; H 1.963 -0.386 -4.533; O 2.482 2.921 -4.537; H 2.889 3.718 -4.910; H 2.640 2.963 -3.562; O -2.618 3.142 1.308; H -1.756 2.789 0.997; H -3.249 2.883 0.617; O -3.165 2.005 3.652; H -3.123 2.705 4.323; H -2.981 2.450 2.772; O 3.172 0.440 -5.471; H 3.019 1.368 -5.165; H 4.072 0.223 -5.183; O -0.280 2.795 -4.378; H -0.680 3.319 -5.088; H 0.694 2.883 -4.508; O -1.141 3.557 -1.943; H -1.028 4.518 -1.884; H -0.789 3.302 -2.841; O 1.869 3.543 1.363; H 2.745 3.216 1.044; H 1.890 4.506 1.261; O 4.168 2.432 0.311; H 4.213 1.523 0.693; H 5.056 2.813 0.398; O 0.971 2.661 3.857; H 0.006 2.671 3.775; H 1.297 2.973 2.984"}], "notes_on_the_results": {"doubts": ["[Zr(C₁₀H₁₄N₂O₈)(H₂O)₂]²⁺: Other clusters with outer waters were dropped as DFT relaxed them (in 1 attempt, a hydroxide or hydronium ion split off), so any that lasted may be untypical."]}, "run_times": ["a search by a learned potential (OrbMol-v2, with a cheap continuum), with single points by B3LYP-D4 in C-PCM water in PySCF, 2 runs (3 to 26 atoms): 18 to 331 s each on 8 vCPUs (AMD EPYC).", "relaxation of the likeliest forms by B3LYP-D4 in C-PCM water, in PySCF, 2 runs (20 to 26 atoms): 245 to 623 s each on 8 vCPUs (AMD EPYC, Intel Xeon).", "a search by a learned potential (OrbMol-v2, with a cheap continuum), with single points and forces by B3LYP-D4 in C-PCM water in PySCF (26 atoms): 395 s on 8 vCPUs (AMD EPYC).", "relaxation of the likeliest forms by B3LYP-D4 in C-PCM water, in PySCF (3 atoms): 17 s on 4 vCPUs (AMD EPYC).", "vibrations by B3LYP-D4 in C-PCM water, in PySCF (3 atoms): 5 s on 4 vCPUs (AMD EPYC).", "def2-TZVPD single points in PySCF, in four functionals in SMD water, and in ωB97M-V also in C-PCM and a vacuum, 6 runs (3 to 23 atoms): 11 to 775 s each on 4 vCPUs (AMD EPYC, Intel Xeon).", "vibrations by B3LYP-D4 in C-PCM water, in PySCF, 4 runs (17 to 23 atoms): 236 to 570 s each on 16 vCPUs (AMD EPYC, Intel Xeon).", "a search of outer waters by a learned potential (OrbMol-v2, with a cheap continuum), 11 runs (56 to 77 atoms): 570 to 2,385 s each on 32 vCPUs (AMD EPYC, Intel Xeon).", "relaxation with outer waters by B3LYP-D4 in C-PCM water, in PySCF, 8 runs (56 to 59 atoms): 814 to 1,920 s each on 16 vCPUs (AMD EPYC, Intel Xeon).", "a search of outer waters by a learned potential (OrbMol-v2, with a cheap continuum), with a closed-shell stand-in for the centre, 5 runs (56 to 77 atoms): 1,024 to 3,277 s each on 32 vCPUs (AMD EPYC, Intel Xeon).", "def2-TZVPD single points in PySCF, in three functionals in SMD water, 2 runs (59 atoms): 894 to 949 s each on 32 vCPUs (AMD EPYC).", "def2-TZVPD single points in PySCF, in three functionals in SMD water, 2 runs (56 atoms): 1,069 to 1,164 s each on 16 vCPUs (AMD EPYC).", "vibrations with outer waters by B3LYP-D4 in C-PCM water, in PySCF, 28 runs (59 to 77 atoms): 1,919 to 4,821 s each on 32 vCPUs (AMD EPYC, Intel Xeon).", "a search by a learned potential (OrbMol-v2, with a cheap continuum), with single points by B3LYP-D4 in C-PCM water in PySCF, 2 runs (36 atoms): 658 to 1,252 s each on 16 vCPUs (AMD EPYC, Intel Xeon).", "relaxation of the likeliest forms by B3LYP-D4 in C-PCM water, in PySCF, 4 runs (36 to 47 atoms): 782 to 2,662 s each on 16 vCPUs (AMD EPYC, Intel Xeon).", "def2-TZVPD single points in PySCF, in four functionals in SMD water, and in ωB97M-V also in C-PCM and a vacuum, 11 runs (36 to 44 atoms): 696 to 2,136 s each on 16 vCPUs (AMD EPYC, Intel Xeon).", "a search by a learned potential (OrbMol-v2, with a cheap continuum), with single points and forces by B3LYP-D4 in C-PCM water in PySCF, 2 runs (36 to 50 atoms): 1,677 to 3,473 s each on 16 vCPUs (AMD EPYC).", "vibrations by B3LYP-D4 in C-PCM water, in PySCF, 4 runs (36 to 41 atoms): 1,099 to 1,617 s each on 32 vCPUs (AMD EPYC, Intel Xeon).", "relaxation with outer waters by B3LYP-D4 in C-PCM water, in PySCF, 8 runs (72 to 77 atoms): 1,025 to 3,356 s each on 32 vCPUs (AMD EPYC, Intel Xeon).", "def2-TZVPD single points in PySCF, in three functionals in SMD water, 7 runs (72 to 77 atoms): 1,283 to 2,027 s each on 60 vCPUs (AMD EPYC, Intel Xeon).", "def2-TZVPD single points in PySCF, in four functionals in SMD water, and in ωB97M-V also in C-PCM and a vacuum (47 atoms): 1,513 s on 32 vCPUs (Intel Xeon)."]}